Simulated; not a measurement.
{"series": "Ions by the loss of NMe2 from Zr(NH2)ₙ(NMe2)2, in the gas", "what_changes": "the number of NH2 ligands, n", "about": "These values are gathered from the members' own records, and the series may have further members that aren't given here. A pair of members is compared in the methods that have both. The methods disagree on it if two put it in opposite orders, each by more than any stated margin, and it's otherwise too close to tell if one is within that margin. Signs are counted likewise. A percentage is null where the mean size is within the margin. Agreement between methods doesn't show that they're right.", "quantities": [{"quantity": "the threshold at 0 K of dissociative attachment, with the electron on what is lost, in eV", "methods_and_checks": ["A threshold is the least energy that an electron has to bring for the parts at rest, with no barrier or resonance calculated, and a negative one means that the step gives out energy. Single points in PySCF, in a triple-zeta basis with diffuse functions (quadruple zeta for CCSD(T)), on ωB97X-D3(BJ) structures, with a shared spin–orbit shift and, unless the value is vertical, zero-point energy. A member may never have been made. Each ion has the lowest form that any start reached. Other isomers weren't searched for, and may lie lower. Thresholds of attachment aren't checked against measurements."], "members": [{"member": "e⁻ + Zr(NMe2)2 → Zr(NMe2) + NMe2⁻", "note": "The methods disagree on the spin of Zr(NMe2)2: the triplet is lower in r²SCAN-D4, by up to 0.03 eV. The relaxed Zr(NMe2)2 is taken as the singlet in every method. The methods disagree on the spin of Zr(NMe2): the quartet is lower in r²SCAN-D4, by up to 0.06 eV. The relaxed Zr(NMe2) is taken as the doublet in every method. Its own record has more doubts.", "ωB97M-V": 3.29, "PBE0-D3(BJ)": 3.47, "r²SCAN-D4": 3.43, "B2GP-PLYP-D3(BJ)": 3.4, "CCSD(T)": 3.33}, {"member": "e⁻ + Zr(NH2)(NMe2)2 → Zr(NH2)(NMe2) + NMe2⁻", "note": "The methods disagree on the spin of Zr(NH2)(NMe2): the triplet is lower in PBE0-D3(BJ) and r²SCAN-D4, by up to 0.04 eV. The relaxed Zr(NH2)(NMe2) is taken as the singlet in every method. In ωB97M-V, Zr(NH2)(NMe2) is a mixture of spins (⟨S²⟩ is 0.56, against 0.00 for a pure singlet), and no energy is corrected for that.", "ωB97M-V": 3.47, "PBE0-D3(BJ)": 3.51, "r²SCAN-D4": 3.43, "B2GP-PLYP-D3(BJ)": 3.65}, {"member": "e⁻ + Zr(NH2)2(NMe2)2 → Zr(NH2)2(NMe2) + NMe2⁻", "ωB97M-V": 3.26, "PBE0-D3(BJ)": 3.16, "r²SCAN-D4": 3.06, "B2GP-PLYP-D3(BJ)": 3.35}], "agreement": {"margin": 0.05, "all methods": {"on_each_member's_sign": {"agree": 3, "disagree": 0}, "on_each_pair's_order": {"agree": 1, "disagree": 0, "too_close_to_tell": 2}}, "PBE0-D3(BJ) against ωB97M-V": {"on_each_member's_sign": {"agree": 3, "disagree": 0}, "on_each_pair's_order": {"agree": 1, "disagree": 0, "too_close_to_tell": 2}, "mean_difference": 0.04, "mean_absolute_difference_as_percent_of_the_mean_size": 3.2, "mean_absolute_difference_in_changes_between_members_as_percent_of_their_mean_size": 133.3}, "r²SCAN-D4 against ωB97M-V": {"on_each_member's_sign": {"agree": 3, "disagree": 0}, "on_each_pair's_order": {"agree": 1, "disagree": 0, "too_close_to_tell": 2}, "mean_difference": -0.0333, "mean_absolute_difference_as_percent_of_the_mean_size": 3.8, "mean_absolute_difference_in_changes_between_members_as_percent_of_their_mean_size": 161.9}, "B2GP-PLYP-D3(BJ) against ωB97M-V": {"on_each_member's_sign": {"agree": 3, "disagree": 0}, "on_each_pair's_order": {"agree": 2, "disagree": 0, "too_close_to_tell": 1}, "mean_difference": 0.127, "mean_absolute_difference_as_percent_of_the_mean_size": 3.8, "mean_absolute_difference_in_changes_between_members_as_percent_of_their_mean_size": 42.9}}}, {"quantity": "the threshold at 0 K of dissociative ionisation, in eV", "methods_and_checks": ["A threshold is the least energy that an electron has to bring for the parts at rest, with no barrier or resonance calculated, and a negative one means that the step gives out energy. Single points in PySCF, in a triple-zeta basis with diffuse functions (quadruple zeta for CCSD(T)), on ωB97X-D3(BJ) structures, with a shared spin–orbit shift and, unless the value is vertical, zero-point energy. A member may never have been made. Each ion has the lowest form that any start reached. Other isomers weren't searched for, and may lie lower. The check that follows covers only the members that are marked as within it. On 16 measured thresholds of dissociative ionisation (of halomethanes, three hydrides and three carbonyls), ωB97M-V is off by a mean of 0.25 eV (2.1%), which passes the limit of 3% that was set beforehand, as do its trends."], "members": [{"member": "e⁻ + Zr(NMe2)2 → Zr(NMe2)⁺ (rearranged) + NMe2 + 2 e⁻", "note": "Zr(NMe2)⁺ has 1 new Zr–C contact at a bonding distance (2.59 Å) and 1 new Zr–H contact at a bonding distance (2.32 Å). So this value isn't comparable with an intact ion's. The methods disagree on the spin of Zr(NMe2)2: the triplet is lower in r²SCAN-D4, by up to 0.03 eV. The relaxed Zr(NMe2)2 is taken as the singlet in every method. In ωB97M-V, Zr(NMe2)2 is a mixture of spins (⟨S²⟩ is 0.52, against 0.00 for a pure singlet), and no energy is corrected for that.", "ωB97M-V": 9.49, "PBE0-D3(BJ)": 9.36, "r²SCAN-D4": 9.32, "B2GP-PLYP-D3(BJ)": 9.52, "CCSD(T)": 9.71}, {"member": "e⁻ + Zr(NH2)(NMe2)2 → Zr(NH2)(NMe2)⁺ + NMe2 + 2 e⁻", "ωB97M-V": 9.6, "PBE0-D3(BJ)": 9.52, "r²SCAN-D4": 9.43, "B2GP-PLYP-D3(BJ)": 9.68}, {"member": "e⁻ + Zr(NH2)2(NMe2)2 → Zr(NH2)2(NMe2)⁺ + NMe2 + 2 e⁻", "ωB97M-V": 9.23, "PBE0-D3(BJ)": 9.06, "r²SCAN-D4": 8.99, "B2GP-PLYP-D3(BJ)": 9.3}], "agreement": {"margin": 0.05, "all methods": {"on_each_member's_sign": {"agree": 3, "disagree": 0}, "on_each_pair's_order": {"agree": 3, "disagree": 0}}, "PBE0-D3(BJ) against ωB97M-V": {"on_each_member's_sign": {"agree": 3, "disagree": 0}, "on_each_pair's_order": {"agree": 3, "disagree": 0}, "mean_difference": -0.127, "mean_absolute_difference_as_percent_of_the_mean_size": 1.3, "mean_absolute_difference_in_changes_between_members_as_percent_of_their_mean_size": 24.3}, "r²SCAN-D4 against ωB97M-V": {"on_each_member's_sign": {"agree": 3, "disagree": 0}, "on_each_pair's_order": {"agree": 3, "disagree": 0}, "mean_difference": -0.193, "mean_absolute_difference_as_percent_of_the_mean_size": 2.0, "mean_absolute_difference_in_changes_between_members_as_percent_of_their_mean_size": 18.9}, "B2GP-PLYP-D3(BJ) against ωB97M-V": {"on_each_member's_sign": {"agree": 3, "disagree": 0}, "on_each_pair's_order": {"agree": 3, "disagree": 0}, "mean_difference": 0.06, "mean_absolute_difference_as_percent_of_the_mean_size": 0.6, "mean_absolute_difference_in_changes_between_members_as_percent_of_their_mean_size": 13.5}}}, {"quantity": "the threshold at 0 K of dissociative attachment, with the electron on what remains, in eV", "methods_and_checks": ["A threshold is the least energy that an electron has to bring for the parts at rest, with no barrier or resonance calculated, and a negative one means that the step gives out energy. Single points in PySCF, in a triple-zeta basis with diffuse functions (quadruple zeta for CCSD(T)), on ωB97X-D3(BJ) structures, with a shared spin–orbit shift and, unless the value is vertical, zero-point energy. A member may never have been made. Each ion has the lowest form that any start reached. Other isomers weren't searched for, and may lie lower. Thresholds of attachment aren't checked against measurements."], "members": [{"member": "e⁻ + Zr(NMe2)2 → Zr(NMe2)⁻ + NMe2", "note": "The methods disagree on the spin of Zr(NMe2)2: the triplet is lower in r²SCAN-D4, by up to 0.03 eV. The relaxed Zr(NMe2)2 is taken as the singlet in every method. In ωB97M-V, Zr(NMe2)2 is a mixture of spins (⟨S²⟩ is 0.52, against 0.00 for a pure singlet), and no energy is corrected for that. Its own record has more doubts.", "ωB97M-V": 3.33, "PBE0-D3(BJ)": 3.3, "r²SCAN-D4": 3.25, "B2GP-PLYP-D3(BJ)": 3.53, "CCSD(T)": 3.42}, {"member": "e⁻ + Zr(NH2)(NMe2)2 → Zr(NH2)(NMe2)⁻ + NMe2", "note": "In the reference determinant of B2GP-PLYP-D3(BJ), Zr(NH2)(NMe2)⁻ is a mixture of spins (⟨S²⟩ is 0.98, against 0.75 for a pure doublet), which makes B2GP-PLYP-D3(BJ) less sure.", "ωB97M-V": 3.48, "PBE0-D3(BJ)": 3.49, "r²SCAN-D4": 3.45, "B2GP-PLYP-D3(BJ)": 3.67}, {"member": "e⁻ + Zr(NH2)2(NMe2)2 → Zr(NH2)2(NMe2)⁻ + NMe2", "ωB97M-V": 3.63, "PBE0-D3(BJ)": 3.53, "r²SCAN-D4": 3.45, "B2GP-PLYP-D3(BJ)": 3.62}], "agreement": {"margin": 0.05, "all methods": {"on_each_member's_sign": {"agree": 3, "disagree": 0}, "on_each_pair's_order": {"agree": 2, "disagree": 0, "too_close_to_tell": 1}}, "PBE0-D3(BJ) against ωB97M-V": {"on_each_member's_sign": {"agree": 3, "disagree": 0}, "on_each_pair's_order": {"agree": 2, "disagree": 0, "too_close_to_tell": 1}, "mean_difference": -0.04, "mean_absolute_difference_as_percent_of_the_mean_size": 1.3, "mean_absolute_difference_in_changes_between_members_as_percent_of_their_mean_size": 36.7}, "r²SCAN-D4 against ωB97M-V": {"on_each_member's_sign": {"agree": 3, "disagree": 0}, "on_each_pair's_order": {"agree": 2, "disagree": 0, "too_close_to_tell": 1}, "mean_difference": -0.0967, "mean_absolute_difference_as_percent_of_the_mean_size": 2.8, "mean_absolute_difference_in_changes_between_members_as_percent_of_their_mean_size": 50.0}, "B2GP-PLYP-D3(BJ) against ωB97M-V": {"on_each_member's_sign": {"agree": 3, "disagree": 0}, "on_each_pair's_order": {"agree": 2, "disagree": 0, "too_close_to_tell": 1}, "mean_difference": 0.127, "mean_absolute_difference_as_percent_of_the_mean_size": 3.8, "mean_absolute_difference_in_changes_between_members_as_percent_of_their_mean_size": 70.0}}}]}